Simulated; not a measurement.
{"formula": "CrP4", "space_group": "Cc", "property": "band gap", "method": {"name": "HSE06, without phonons or spin–orbit coupling", "program": "dft", "known_error": "In our tests HSE06 closed several narrow gaps, of up to 0.3 eV, and an optical one of 0.75 eV. A zero can also be false where the real crystal has a lower symmetry."}, "notes": ["The run keeps the crystal's symmetry, so it could miss a gap that needs orbitals or charges to order.", "The remaining notes are on the crystal's structure and ground state.", "r²SCAN can give a metal moments that are too large, or that the real one lacks, and can choose the wrong order."], "values": {"band_gap_eV": 0.0}, "structure": {"cell": {"a": 5.193, "b": 10.81, "c": 11.2, "beta": 93.15}, "sites": [["Cr", "4a", 0, 0.1013, 0], ["Cr", "4a", 0.2371, 0.2396, 0.2361], ["P", "4a", 0.0404, 0.1019, 0.7888], ["P", "4a", 0.0474, 0.4092, 0.7686], ["P", "4a", 0.1888, 0.4444, 0.9603], ["P", "4a", 0.1911, 0.2436, 0.4502], ["P", "4a", 0.3048, 0.0595, 0.5301], ["P", "4a", 0.312, 0.2568, 0.0301], ["P", "4a", 0.4307, 0.1084, 0.7186], ["P", "4a", 0.4394, 0.4189, 0.7069]], "relaxed_in": "r²SCAN", "starting_structure": "a guess, made by putting other elements into another crystal's structure, and relaxing or resizing it with learned potentials"}, "ground_state": {"method": "r²SCAN", "program": "dft", "energy_above_hull_meV_per_atom": 0, "band_gap_eV": 0.0, "magnetic_order": "antiferromagnetic"}, "run_times": {"this_property": ["HSE06 single point with band energies (20 atoms, 75 k-points, bands at 8 k-points, spin-polarised): 2.8 min on 16 vCPUs (AMD EPYC).", "HSE06 single point (20 atoms, 75 k-points, spin-polarised): 2.1 min on 16 vCPUs (AMD EPYC).", "Together these used 78 vCPU-minutes."]}}